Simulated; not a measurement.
{"formula": "Y4GaTe2S", "space_group": "P2/m", "property": "electric field gradients and quadrupole couplings", "method": {"name": "r²SCAN+rVV10", "program": "dft", "known_error": "In our tests on 74 crystals, 83 quadrupole couplings of various elements lay typically 10% from the measured ones, and within 25% four times in five, though small ones can be far off."}, "notes": ["The gradients are for atoms at rest. Vzz is the tensor's principal value of largest size. A coupling is the size of eQVzz/h, for the isotope's tabulated quadrupole moment Q (Stone, IAEA, INDC(NDS)-0833, 2021). A site's number counts its element's sites in the structure's order.", "Spin–orbit coupling is left out, which can move the gradients at and beside Te. In our tests it moved some heavy elements' by next to nothing, and Bi's in Bi₂Se₃ by over half."], "caution": "Some of these results are doubtful; see the notes after them.", "values": {"sites": {"Y1": {"Vzz_1e21_V_per_m2": -4.68, "asymmetry": 0.09}, "Y2": {"Vzz_1e21_V_per_m2": 4.83, "asymmetry": 0.07}, "Ga": {"Vzz_1e21_V_per_m2": 1.94, "asymmetry": 0.52, "Vzz_axis": "along b", "isotope": "69Ga", "quadrupole_coupling_size_MHz": 8.01, "highest_NQR_line_MHz": 4.18}, "Te1": {"Vzz_1e21_V_per_m2": 5.32, "asymmetry": 0.53}, "Te2": {"Vzz_1e21_V_per_m2": 6.88, "asymmetry": 0.58}, "S": {"Vzz_1e21_V_per_m2": -1.13, "asymmetry": 0.41, "isotope": "33S", "quadrupole_coupling_size_MHz": 1.9, "highest_NQR_line_MHz": 0.978}}}, "structure": {"cell": {"a": 7.2, "b": 4.14, "c": 7.432, "beta": 108.81}, "sites": [["Y", "2m", 0.2579, 0, 0.7843], ["Y", "2n", 0.2383, 0.5, 0.2216], ["Ga", "1a", 0, 0, 0], ["Te", "1f", 0, 0.5, 0.5], ["Te", "1g", 0.5, 0, 0.5], ["S", "1e", 0.5, 0.5, 0]], "relaxed_in": "r²SCAN+rVV10", "starting_structure": "a calculated one from the Alexandria database"}, "ground_state": {"method": "r²SCAN+rVV10", "program": "dft", "energy_above_hull_meV_per_atom": 24, "magnetic_order": "none"}, "notes_on_the_results": {"notes": ["By Löwdin's projections, Ga's p orbital along the axis of Vzz holds 0.88 electrons, and the two across it 0.96 each on average. These counts move charge from anions to cations, so they compare only between sites with like neighbours, and to about 0.03 electron. In our tests an imbalance of under 0.2 electron followed the gradient poorly.", "At Y1, Y2, Te1, Te2 and S, a coarser mesh of k-points may change the gradient by up to a quarter, or by 0.04 × 10²¹ V/m² where it is small."]}, "run_times": {"this_property": ["r²SCAN+rVV10 single point with electric field gradients, 2 runs (8 atoms): 17 s (936 k-points) and 31 s (1,936 k-points) on 16 vCPUs (AMD EPYC).", "r²SCAN+rVV10 single point (8 atoms, 420 k-points): 13 s on 16 vCPUs (AMD EPYC).", "Together these used 16 vCPU-minutes."]}}